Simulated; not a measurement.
{"formula": "GeVO2", "space_group": "C2/m", "property": "magnetic ordering temperature, exchange couplings and magnons", "method": {"name": "r²SCAN linear response, with a classical Monte Carlo", "program": "The DFT code and UppASD 6.0.2"}, "notes": ["These values belong to the calculated collinear order, which may well not be the real one, and another order would have others.", "The spins are turned slightly, with all the electrons free to relax, and the energy is mapped on E = −Σ J e·e over pairs of unit vectors, so a positive J favours parallel spins.", "The response leaves out the U with which the crystal was relaxed.", "The model leaves out anisotropy, which can hold a collinear order against a small gain.", "The Curie–Weiss temperature is much rougher than an ordering temperature, and can have the wrong sign where couplings compete.", "A coupling's neighbours are the number of such pairs that an atom of its first site has, on average.", "The remaining notes are on the crystal's structure and ground state.", "r²SCAN+U can choose the wrong magnetic order, or give one to a crystal that really has none.", "With a U, an order of the d orbitals can distort a crystal far more than it really does."], "caution": "Some of these results are doubtful; see the notes after them.", "structure": {"cell": {"a": 5.191, "b": 2.938, "c": 6.555, "beta": 104.27}, "sites": [["Ge", "2a", 0, 0, 0], ["V", "2d", 0, 0.5, 0.5], ["O", "4i", 0.108, 0, 0.333]], "relaxed_in": "r²SCAN+U (U = 1 eV on V)", "starting_structure": "a calculated one from the Alexandria database"}, "values": {"neel_temperature_K": null, "mean_field_temperature_K": null, "curie_weiss_temperature_K": -57, "model_keeps_the_order": false, "magnon_bandwidth_meV": null, "mean_spins_with_what_they_induce_μB": {"V": 1.8}, "chief_couplings": [{"pair": "V–V", "distance_Å": 2.94, "neighbours": 2, "spins": "parallel", "J_meV": 17.4}, {"pair": "V–V", "distance_Å": 2.98, "neighbours": 4, "spins": "opposed", "J_meV": -15.0}, {"pair": "V–V", "distance_Å": 5.11, "neighbours": 4, "spins": "opposed", "J_meV": 1.4}, {"pair": "V–V", "distance_Å": 7.18, "neighbours": 4, "spins": "opposed", "J_meV": 0.44}]}, "ground_state": {"method": "r²SCAN+U", "program": "dft", "energy_above_hull_meV_per_atom": 180, "magnetic_order": "antiferromagnetic"}, "notes_on_the_results": {"notes": ["An oxide or a halide without a gap is often a false metal, whose couplings can be far from the real crystal's.", "In this calculation it is a metal.", "All of one atom's couplings add up to: V +84.1 meV. In such a sum each counts as positive where it favours this order. The model fades them out between 12 and 24 Å, and each sum is of the faded ones, though the chief couplings are given whole. In the model, parallel spins lie 49 meV per spin above this order, with the structure held.", "Cooled in UppASD, the model ends in another collinear order, 2.5 meV per spin below this order. That gain is 5.6% of the cooled state's energy. In that state the V–V pairs at 6.59 Å that are parallel in this order have a mean cosine of −1.00, and the V–V pairs at 7.18 Å that are opposed in this order have a mean cosine of +1.00.", "In a classical Monte Carlo (UppASD) the cooled state orders at 192 K, against 345 K in mean field. Since that state isn't the collinear order that was calculated, neither of its temperatures is given as a value.", "The response is on a k-mesh of 1,080 points, with a smearing of 0.1 eV.", "A metal's distant couplings converge slowly. In our test on 142 metals of up to 16 atoms, by the force theorem, a k-mesh 1.5 times as fine, with the couplings faded out by 36 Å, changed the mean-field temperature by a median 1%. It changed those stiffnesses and magnon speeds that we would give as values by a median 3%, and one in ten by over 14%, and it reversed the order's stability against small turns in 9 of the metals.", "The remaining notes are on the crystal's structure and ground state.", "The crystal's relaxation began in space group R-3m with 4 atoms in the primitive cell, and didn't keep that symmetry.", "Against the structure on which the magnetic orders were first compared, the lowest one's relaxation strains the crystal by up to 1.4%.", "The crystal comes out as a metal with its U, which suits insulators: a U favours moments, and an order of charges or orbitals that would open a gap can be missed."]}, "run_times": {"this_property": ["r²SCAN single point (8 atoms, 162 k-points, spin-polarised, light settings): 15 s on 4 vCPUs (AMD EPYC).", "r²SCAN single point with exchange couplings (8 atoms, 1,080 k-points, spin-polarised): 18 min on 8 vCPUs (Intel Xeon).", "UppASD, classical Heisenberg Monte Carlo temperature scan with the model's ground state (2 spins and 1,204 couplings per cell, supercells of some thousands of spins): 12 min on 2 vCPUs (AMD EPYC).", "Together these used 2.8 vCPU-hours."]}}